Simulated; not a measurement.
{"formula": "LaMn4Ga8", "space_group": "I4/mmm", "property": "magnetic ground state among collinear orders", "method": {"name": "r²SCAN", "program": "dft", "known_error": "On metals of V to Ni other than oxides and halides in our tests, it told rightly whether a magnet has a net moment or is an antiferromagnet in 82 of 96, made strong magnets' net moments 14% too large on average, and gave moments to 13 of 22 that have no magnetic order. Its competing phases and elements may have used any of our builds. Put on one zero, their energies agreed within 0.13 meV per atom in nine of ten, but about one magnetic run in fifty ended in another state."}, "notes": ["The moments are spins alone, and a site's is that within a sphere whose radius is about 0.4 of its atom's shortest bond.", "A label such as Ga2 counts that element's sites, in the structure's order.", "Plain r²SCAN's moments in the antiferromagnetic metals that we tested were about right where the measured ones are large, but 1 to 2 μB too high where those are about 2 μB or less. Plain r²SCAN also gives moments, small or large, to many metals that have no magnetic order."], "caution": "Some of these results are doubtful; see the notes after them.", "structure": {"cell": {"a": 9.013, "c": 5.306}, "sites": [["La", "2a", 0, 0, 0], ["Mn", "8f", 0.25, 0.25, 0.25], ["Ga", "8i", 0.3448, 0, 0], ["Ga", "8j", 0.264, 0.5, 0]], "relaxed_in": "r²SCAN", "starting_structure": "a calculated one from the Alexandria database"}, "values": {"magnetic_order": "antiferromagnetic", "kind_of_order_is_decided_in_this_method": true, "net_moment_μB_per_formula_unit": 0.0, "site_moments_μB": {"Mn": [3.42, -3.42, 3.33, -3.33], "Ga2": [0.07, -0.07, 0.04, -0.04, 0.0]}, "list_of_orders": [{"order": "the ground state's order (spins opposed in half of the Mn–Mn pairs at 2.66 Å and half at 4.50 Å)", "energy_meV_per_magnetic_atom": -4.5}, {"order": "parallel spins", "energy_meV_per_magnetic_atom": 0}, {"order": "spins opposed in half of the Mn–Mn pairs at 2.66 Å and 3/4 at 4.50 Å", "energy_meV_per_magnetic_atom": 6.8}, {"order": "spins opposed in none of the Mn–Mn pairs at 2.66 Å and 1/4 at 4.50 Å", "energy_meV_per_magnetic_atom": 14.3}, {"order": "spins opposed in all of the Mn–Mn pairs at 2.66 Å and all at 4.50 Å", "energy_meV_per_magnetic_atom": 18.9}]}, "ground_state": {"method": "r²SCAN", "program": "dft", "energy_above_hull_meV_per_atom": 63}, "notes_on_the_results": {"notes": ["By their coarse meshes of k-points, the list's energies can be several meV off.", "Spins are opposed in half of the Mn–Mn pairs at 2.65 Å.", "This is the lowest state found from 12 collinear starts. The list's distances and energies, per Mn, are from rougher runs with fewer k-points, on the structure relaxed from parallel spins. With the two compared states relaxed and with the full k-points, this state lies 12.3 meV per Mn below parallel spins. The list leaves out further states, from +17.0 up.", "By our own fit to the orders' energies, the couplings compete. So a non-collinear order, which this search leaves out, may be lower.", "In its magnetic order, a distortion strains the crystal by up to 0.4% and shifts atoms by up to 0.04 Å, which is averaged out in the structure that is given."]}}